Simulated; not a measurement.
{"formula": "BaMo6Se6", "space_group": "P-6", "property": "relaxed structure and formation energy", "method": {"name": "r²SCAN", "program": "dft", "known_error": "On compounds other than oxides and halides in our tests, it missed measured formation enthalpies by 0.06 eV per atom and volumes by 1.6% on average. Its competing phases and elements may have used any of our builds. Put on one zero, their energies agreed within 0.13 meV per atom in nine of ten, but about one magnetic run in fifty ended in another state."}, "notes": ["A learned potential took the relaxation's first steps, and DFT finished it. No distortion of lower symmetry was looked for, except any that an order of spins or orbitals brings, so the crystal may be unstable against one.", "The hull is built from a list of measured and predicted phases of these elements, in the same method. Most of those were relaxed by a learned potential and then loosely by DFT, which in a few left the potential's cell as it was.", "In our tests the cohesive energies of 22 transition metals missed by 0.4 eV per atom on average, and a compound carries its elements' errors in proportion.", "A label such as Mo1 counts that element's sites, in the structure's order.", "The formation energy is relative to bcc Ba, bcc Mo and trigonal Se.", "Our list of phases has no other structure of this formula, so none was compared."], "caution": "Some of these results are doubtful; see the notes after them.", "values": {"formation_energy_eV_per_atom": -0.849, "energy_above_hull_meV_per_atom": 0, "cohesive_energy_eV_per_atom": 4.77, "band_gap_eV": 0.0, "states_at_fermi_level_per_eV_per_atom": 0.04, "unenhanced_sommerfeld_coefficient_mJ_per_K2_per_mol_of_atoms": 0.09, "density_g_per_cm3": 6.25, "volume_Å3_per_atom": 24.26, "magnetic_order": "none", "dimensions_of_bonding": 3, "is_polar": false, "nearest_neighbours_Å": {"Mo–Se": 2.62, "Ba–Se": 3.41}, "neighbours": {"Ba": "9 Se (6 at 3.41 and 3 at 3.45 Å)", "Mo1": "4 Se (1 at 2.62, 1 at 2.63 and 2 at 2.72 Å) and 6 Mo (2 at 2.62 and 4 at 2.71 Å)", "Mo2": "4 Se (1 at 2.63, 1 at 2.65 and 2 at 2.70 Å) and 6 Mo (2 at 2.65 and 4 at 2.71 Å)", "Se1": "4 Mo (1 at 2.62, 1 at 2.63 and 2 at 2.70 Å) and 1 Ba at 3.45 Å", "Se2": "4 Mo (1 at 2.63, 1 at 2.65 and 2 at 2.72 Å) and 2 Ba at 3.41 Å"}, "shortest_distances_of_other_pairs_Å": {"Ba–Mo": 3.82}, "lowest_mixture_of_other_formulas": [{"formula": "BaMo6Se7", "space_group": "R-3", "share_of_atoms": 0.897, "formation_energy_eV_per_atom": -0.859, "structure_is_by_analogy": true}, {"formula": "Mo", "share_of_atoms": 0.077}, {"formula": "BaSe", "space_group": "Fm-3m", "share_of_atoms": 0.026, "formation_energy_eV_per_atom": -2.389, "structure_is_from": "the Materials Project"}], "energy_above_that_mixture_meV_per_atom": -16}, "structure": {"cell": {"a": 9.003, "c": 4.493}, "sites": [["Ba", "1a", 0, 0, 0], ["Mo", "3j", 0.1831, 0.4853, 0], ["Mo", "3k", 0.1498, 0.6352, 0.5], ["Se", "3j", 0.3974, 0.3669, 0], ["Se", "3k", 0.0321, 0.3001, 0.5]], "relaxed_in": "r²SCAN", "before_relaxation": {"source": "a guess, made by putting other elements into another crystal's structure, and relaxing or resizing it with learned potentials", "space_group": "P-6", "cell": {"a": 8.977, "c": 4.526}, "sites": [["Ba", "1a", 0, 0, 0], ["Mo", "3j", 0.185, 0.4846, 0], ["Mo", "3k", 0.1489, 0.6347, 0.5], ["Se", "3j", 0.4035, 0.3699, 0], ["Se", "3k", 0.0305, 0.2981, 0.5]]}}, "notes_on_the_results": {"notes": ["The states at the Fermi level are averaged over about 0.1 eV. Its bands overlap so little that this average may be what gives it most of them, so they and the Sommerfeld coefficient are only rough.", "Through its 9 Se, Ba shares faces with 2 Ba and 3 Mo, edges with 6 Mo, and corners with 15 Mo. Through its 4 Se, Mo1 shares a face with 1 Ba, edges with 4 Mo, and corners with 3 Ba and 4 Mo (Mo–Se–Mo 60 to 111°). Through its 4 Se, Mo2 shares edges with 2 Ba and 4 Mo, and corners with 2 Ba and 4 Mo (Mo–Se–Mo 60 to 113°).", "The relaxed crystal is itself among the listed phases, one built by analogy with a form of BaMo₆Te₆.", "No lower state came from starting with parallel spins.", "Any gap is under 0.05 eV, as the valence and conduction bands touch or nearly do. They are at most 0.01 eV apart.", "Its bands, in r²SCAN, touch or overlap only slightly, and that functional can close a real gap."]}, "run_times": {"relaxation_and_ground_state": ["The learned potential PET-MAD, first guess at the structure, which DFT may not use (13 atoms): 11 s on 4 vCPUs (AMD EPYC).", "r²SCAN single point, 5 runs (13 atoms): from 15 s (128 k-points, light settings) to 39 s (128 k-points, spin-polarised, light settings) on 4 vCPUs (AMD EPYC), summing to 2.1 min.", "r²SCAN single point (13 atoms, 396 k-points): 12 s on 16 vCPUs (AMD EPYC).", "r²SCAN relaxation (13 atoms, 112 k-points, 6 steps): 14 s on 16 vCPUs (AMD EPYC).", "r²SCAN single point with band energies, 2 runs (13 atoms, 112 k-points): 15 s (bands at 58 k-points) and 49 s (bands at 333 k-points) on 16 vCPUs (AMD EPYC).", "r²SCAN single point with band energies (13 atoms, 112 k-points, bands at 10 k-points): 20 s on 4 vCPUs (AMD EPYC).", "Together these used 34 vCPU-minutes."]}}